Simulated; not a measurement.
{"subject": "Diffusion of O as an interstitial along the coincidence interface of B20 CoSi(001) with N-terminated TiN(111)", "series": ["Interstitials diffusing along the coincidence interface of B20 CoSi(001) with N-terminated TiN(111), in which the moving element changes", "Diffusion of O as an interstitial along interfaces of CoSi (B20), in which the liner or cap changes"], "method": "Plane-wave PAW r²SCAN, at a cutoff of 540 eV, with no spin–orbit coupling, zero-point energy, tunnelling or entropy. The periodic cell has 249 sites and one defect, 8.8 Å from its images. Its size is fixed, as are the atoms at its second interface, 13.5 Å away through the CoSi and 8.8 Å on the other side. The perfect crystal's cell has 128 sites, and meshes that are about as dense. A learned potential proposed the defect's forms and the hops between them, some of several atoms at once, from 4.5 Å into the CoSi, where heights are negative, to 1.0 Å beyond the interface. The guest wasn't tried on the sites of the TiN or inside that, where it may lie lower. An optimiser of ours then relaxed on r²SCAN's forces the forms that might be lowest, and the forms and saddles of the lowest routes, aiming at 0.03 eV/Å, on 3 k-points and with a Gaussian smearing of 0.25 eV. Those runs had no spin. For some lesser hop it found only a path that stays under the route's top, and no saddle. Hops in which atoms pass from site to site in a ring round the cell, or that take an antisite about half its width from the rest of the defect, were left out. Each relaxed hop was traced from end to end, in steps that move no atom by more than about 1 Å, so a short one may have no points but its ends and its top. No frequencies were calculated. Each energy is a single point on 24 k-points, with a search for lower electronic states, extrapolated from a smearing of 0.15 eV. There the program solves a few k-points and interpolates to the rest, and the search's trials take a coarser mesh. The other methods are such single points on r²SCAN's deciding structures, on 24 k-points, scaled to their own volume of CoSi: PBEsol (510 eV, lengths × 1.0007) and RPBE (510 eV, lengths × 1.0174). Lengths, charges and moments are r²SCAN's. A route is a chain of hops that carries O on without end, at least partly along the named direction, and its migration barrier is its highest point over that defect's lowest form. Each migration barrier counts from the lowest state in its own cell, so where the interface binds the mover it can have a higher one than the crystal and still carry more.", "known_errors": "In random cases without a gap, a second search, twice as hard and on another potential, changed the easiest direction's value by 0.03 eV on average (2% of the mean value), and by over 0.1 eV in 4 of 32, and the other direction's by 0.02 eV on average (1% of the mean value), and by over 0.1 eV in 3 of 32. In tests, mostly of metals' grain boundaries, a new search in a cell of about twice the area changed the easiest direction's value by 0.15 eV on average (8% of the mean value), and by over 0.1 eV in 7 of 12, and the other direction's by 0.13 eV on average (6% of the mean value), and by over 0.1 eV in 3 of 11. One ordered boundary or interface at 0 K isn't a real one, which is more disordered and has many routes.", "lab_check": "This sort missed its lab check, of activation energies along wires' interfaces. Differences between liners or caps were off by 0.39 eV, or 128% of their measured size. Real liners and caps are often amorphous, and ours are crystals.", "clean_interface": {"method": "r²SCAN", "surface_cells_of_wire_and_partner": [6, 15], "angle_between_their_shortest_lattice_vectors_deg": 0.0, "wire_strain_percent": 0, "partner_principal_strains_percent": [1.5, -2.4], "wire_thickness_A": 13.5, "partner_thickness_A": 8.8, "wire_atoms_in_a_full_layer": 24, "wire_atoms_added_at_the_interface": 0, "wires_outer_layers": [{"atoms": 24, "spacing_from_the_partners_first_layer_A": 2.03}], "pairs_across_the_interface": {"Co-N": {"shortest_A": 1.83, "within_2.36_A": {"pairs_per_nm2": 7.8, "mean_A": 1.98}}, "Co-Ti": {"shortest_A": 2.67, "within_3.43_A": {"pairs_per_nm2": 9.5, "mean_A": 3.05}}, "Si-N": {"shortest_A": 1.73, "within_2.18_A": {"pairs_per_nm2": 6.9, "mean_A": 1.8}}, "Si-Ti": {"shortest_A": 2.82, "within_3.25_A": {"pairs_per_nm2": 9.5, "mean_A": 3.06}}}, "work_of_separation_J_m2": 1.67, "work_of_adhesion_against_a_perfect_face_J_m2": 1.67, "work_of_parting_one_layer_within_the_wire_J_m2": 3.31, "doubts": ["Some of these results are doubtful; see the notes after them."], "found_by": "learned potentials' searches over translations and the number of the wire's formula units, with the lowest forms relaxed in r²SCAN. The orientation and termination were chosen, and the interface was kept sharp.", "notes_on_the_results": {"doubts": ["It has an electronic state 0.53 eV a cell below the one in which it was relaxed."]}}, "doubts": ["Some of these results are doubtful; see the notes after them."], "in_the_perfect_crystal": [{"defect": "O as an interstitial", "searched": {"PET-MAD": {"starts": 31, "forms": 3, "paths": 49}, "r²SCAN": {"forms": 2, "paths": 6, "further_tops_looked_at": 8}}, "forms": [{"form": "A", "O": {"neighbours_A": {"Si": [1.7, 1.72], "Co": [1.83, 1.87]}, "next_atom_beyond_those_A": 2.6, "Voronoi_volume_A3": 7.9, "Bader_charge_e": -1.62, "moment_muB": 0.04}, "over_the_lowest_form_eV": {"r²SCAN": 0.0}}], "main_hops": [{"hop": 1, "between_forms": ["A", "A"], "atoms_that_move_A": [["O", 2.36]], "O_at_the_top": {"neighbours_A": {"Si": [1.65, 1.78], "Co": [1.82]}, "next_atom_beyond_those_A": 2.18, "Voronoi_volume_A3": 7.9, "Bader_charge_e": -1.61, "moment_muB": 0.04}, "top_over_its_two_ends_eV": {"r²SCAN": [1.1, 1.1]}, "top_over_the_lowest_form_eV": {"r²SCAN": 1.1}}, {"hop": 2, "between_forms": ["A", "A"], "atoms_that_move_A": [["O", 1.87]], "O_at_the_top": {"neighbours_A": {"Si": [1.65, 1.97, 2.22], "Co": [1.78, 1.89]}, "next_atom_beyond_those_A": 2.78, "Voronoi_volume_A3": 8.1, "Bader_charge_e": -1.6, "moment_muB": 0.04}, "top_over_its_two_ends_eV": {"r²SCAN": [1.12, 1.12]}, "top_over_the_lowest_form_eV": {"r²SCAN": 1.12}}], "lowest_route_in_any_direction": {"hops_in_a_repeat": 8, "repeat_A": 4.38, "highest_hop": 2, "migration_barrier_eV": {"r²SCAN": 1.12, "PBEsol": 0.97, "RPBE": 0.93}}}], "at_the_interface": [{"defect": "O as an interstitial", "searched": {"PET-MAD": {"starts": 224, "forms": 126, "paths": 1087}, "r²SCAN": {"forms": 25, "paths": 26, "further_tops_looked_at": 13}}, "forms": [{"form": "A", "O": {"height_A": -1.07, "neighbours_A": {"Si": [1.68, 1.7], "Co": [1.96]}, "next_atom_beyond_those_A": 2.62, "Voronoi_volume_A3": 10.0, "Bader_charge_e": -1.66, "moment_muB": 0.02}, "over_the_lowest_form_eV": {"r²SCAN": 0.0}}, {"form": "B", "O": {"height_A": -1.27, "neighbours_A": {"Si": [1.74, 1.75], "Co": [2.03, 2.06]}, "next_atom_beyond_those_A": 2.6, "Voronoi_volume_A3": 9.7, "Bader_charge_e": -1.62, "moment_muB": 0.03}, "over_the_lowest_form_eV": {"r²SCAN": 0.09}}, {"form": "C", "O": {"height_A": -1.01, "neighbours_A": {"Si": [1.67, 1.71], "Co": [1.81]}, "next_atom_beyond_those_A": 2.37, "Voronoi_volume_A3": 9.6, "Bader_charge_e": -1.62, "moment_muB": -0.04}, "over_the_lowest_form_eV": {"r²SCAN": 0.75}}, {"form": "D", "O": {"height_A": -1.43, "neighbours_A": {"Si": [1.72, 1.81], "Co": [1.92, 2.03]}, "next_atom_beyond_those_A": 2.77, "Voronoi_volume_A3": 9.9, "Bader_charge_e": -1.6, "moment_muB": 0.0}, "over_the_lowest_form_eV": {"r²SCAN": 0.82}}, {"form": "E", "O": {"height_A": -1.19, "neighbours_A": {"Si": [1.67], "Co": [1.9, 1.92, 1.95]}, "next_atom_beyond_those_A": 2.54, "Voronoi_volume_A3": 9.0, "Bader_charge_e": -1.39, "moment_muB": -0.06}, "over_the_lowest_form_eV": {"r²SCAN": 0.88}}, {"form": "F", "O": {"height_A": -1.26, "neighbours_A": {"Si": [1.73, 1.8], "Co": [1.96, 1.96]}, "next_atom_beyond_those_A": 2.61, "Voronoi_volume_A3": 8.9, "Bader_charge_e": -1.6, "moment_muB": 0.02}, "over_the_lowest_form_eV": {"r²SCAN": 1.05}}, {"form": "G", "O": {"height_A": -1.56, "neighbours_A": {"Si": [1.7, 1.78], "Co": [1.94, 2.02]}, "next_atom_beyond_those_A": 2.68, "Voronoi_volume_A3": 9.4, "Bader_charge_e": -1.62, "moment_muB": -0.03}, "over_the_lowest_form_eV": {"r²SCAN": 1.31}}, {"form": "H", "O": {"height_A": -0.67, "neighbours_A": {"Si": [1.74], "Co": [1.87, 1.91]}, "next_atom_beyond_those_A": 2.15, "Voronoi_volume_A3": 8.8, "Bader_charge_e": -1.37, "moment_muB": -0.02}, "over_the_lowest_form_eV": {"r²SCAN": 1.41}}, {"form": "I", "O": {"height_A": -0.91, "neighbours_A": {"Si": [1.62], "Co": [1.76, 1.84]}, "next_atom_beyond_those_A": 2.38, "Voronoi_volume_A3": 9.7, "Bader_charge_e": -1.38, "moment_muB": -0.02}, "over_the_lowest_form_eV": {"r²SCAN": 1.47}}, {"form": "J", "O": {"height_A": -0.48, "neighbours_A": {"Si": [1.75], "Co": [1.84, 1.86]}, "next_atom_beyond_those_A": 2.07, "Voronoi_volume_A3": 8.8, "Bader_charge_e": -1.31, "moment_muB": -0.01}, "over_the_lowest_form_eV": {"r²SCAN": 1.69}}, {"form": "K", "O": {"height_A": -1.19, "neighbours_A": {"Si": [1.78, 1.87], "Co": [1.91, 1.98]}, "next_atom_beyond_those_A": 2.41, "Voronoi_volume_A3": 8.9, "Bader_charge_e": -1.53, "moment_muB": -0.01}, "atoms_between_sites": ["Co", "O"], "host_atoms_well_off_their_sites": 1, "over_the_lowest_form_eV": {"r²SCAN": 1.76}}, {"form": "L", "O": {"height_A": -1.34, "neighbours_A": {"Si": [1.77, 1.87], "Co": [1.92, 1.93]}, "next_atom_beyond_those_A": 2.34, "Voronoi_volume_A3": 8.9, "Bader_charge_e": -1.53, "moment_muB": 0.01}, "atoms_between_sites": ["Co", "O"], "host_atoms_well_off_their_sites": 1, "over_the_lowest_form_eV": {"r²SCAN": 1.96}}, {"form": "M", "O": {"height_A": -1.17, "neighbours_A": {"Si": [1.73, 1.8], "Co": [2.04, 2.06]}, "next_atom_beyond_those_A": 2.57, "Voronoi_volume_A3": 10.1, "Bader_charge_e": -1.57, "moment_muB": -0.01}, "atoms_between_sites": ["Co", "O"], "host_atoms_well_off_their_sites": 1, "over_the_lowest_form_eV": {"r²SCAN": 1.99}}], "main_hops": [{"hop": 1, "between_forms": ["E", "F"], "atoms_that_move_A": [["O", 1.51]], "O_at_the_top": {"height_A": -1.58, "neighbours_A": {"Si": [1.69, 1.88], "Co": [1.94, 1.99]}, "next_atom_beyond_those_A": 2.58, "Voronoi_volume_A3": 9.0, "Bader_charge_e": -1.59, "moment_muB": -0.01}, "top_over_its_two_ends_eV": {"r²SCAN": [0.96, 0.78]}, "top_over_the_lowest_form_eV": {"r²SCAN": 1.84}}, {"hop": 2, "between_forms": ["E", "H"], "atoms_that_move_A": [["O", 2.85]], "O_at_the_top": {"height_A": -1.19, "neighbours_A": {"Si": [1.68, 1.73], "Co": [1.95]}, "next_atom_beyond_those_A": 2.22, "Voronoi_volume_A3": 9.3, "Bader_charge_e": -1.62, "moment_muB": 0.04}, "top_over_its_two_ends_eV": {"r²SCAN": [0.96, 0.43]}, "top_over_the_lowest_form_eV": {"r²SCAN": 1.84}}, {"hop": 3, "between_forms": ["D", "I"], "atoms_that_move_A": [["O", 1.85]], "O_at_the_top": {"height_A": -1.5, "neighbours_A": {"Si": [1.61], "Co": [1.85]}, "next_atom_beyond_those_A": 2.07, "Voronoi_volume_A3": 9.7, "Bader_charge_e": -1.5, "moment_muB": 0.04}, "top_over_its_two_ends_eV": {"r²SCAN": [1.05, 0.41]}, "top_over_the_lowest_form_eV": {"r²SCAN": 1.87}}, {"hop": 4, "between_forms": ["H", "J"], "atoms_that_move_A": [["O", 0.88]], "O_at_the_top": {"height_A": -0.49, "neighbours_A": {"Co": [1.83, 1.84], "Ti": [1.98], "Si": [2.19, 2.36], "N": [2.31, 2.35, 2.37]}, "next_atom_beyond_those_A": 2.62, "Voronoi_volume_A3": 8.9, "Bader_charge_e": -1.14, "moment_muB": 0.0}, "top_over_its_two_ends_eV": {"r²SCAN": [0.49, 0.2]}, "top_over_the_lowest_form_eV": {"r²SCAN": 1.9}}, {"hop": 5, "between_forms": ["L", "K"], "atoms_that_move_A": [["Si", 0.58]], "Si_at_the_top": {"height_A": -0.49, "neighbours_A": {"N": [1.78], "O": [1.84]}, "next_atom_beyond_those_A": 2.17, "Voronoi_volume_A3": 9.6, "Bader_charge_e": 1.96, "moment_muB": 0.02}, "top_over_its_two_ends_eV": {"r²SCAN": [0.05, 0.24]}, "top_over_the_lowest_form_eV": {"r²SCAN": 2.01}}, {"hop": 6, "between_forms": ["G", "L"], "atoms_that_move_A": [["O", 0.99], ["Co", 0.83]], "O_at_the_top": {"height_A": -1.43, "neighbours_A": {"Si": [1.73], "Co": [1.91, 1.93]}, "next_atom_beyond_those_A": 2.17, "Voronoi_volume_A3": 9.3, "Bader_charge_e": -1.48, "moment_muB": 0.02}, "top_over_its_two_ends_eV": {"r²SCAN": [0.79, 0.15]}, "top_over_the_lowest_form_eV": {"r²SCAN": 2.11}}, {"hop": 7, "between_forms": ["B", "J"], "atoms_that_move_A": [["O", 2.58]], "O_at_the_top": {"height_A": -1.33, "neighbours_A": {"Si": [1.65], "Co": [1.85, 1.91]}, "next_atom_beyond_those_A": 2.15, "Voronoi_volume_A3": 9.1, "Bader_charge_e": -1.44, "moment_muB": 0.08}, "top_over_its_two_ends_eV": {"r²SCAN": [2.11, 0.51]}, "top_over_the_lowest_form_eV": {"r²SCAN": 2.2}}, {"hop": 8, "between_forms": ["M", "C"], "atoms_that_move_A": [["O", 2.58], ["Co", 1.38]], "O_at_the_top": {"height_A": -1.23, "neighbours_A": {"Si": [1.74, 1.98, 2.17], "Co": [2.01]}, "next_atom_beyond_those_A": 2.41, "Voronoi_volume_A3": 9.6, "Bader_charge_e": -1.54, "moment_muB": 0.03}, "top_over_its_two_ends_eV": {"r²SCAN": [0.25, 1.49]}, "top_over_the_lowest_form_eV": {"r²SCAN": 2.24}}], "lowest_route_along_[100]": {"hops_in_a_repeat": 7, "repeat_A": {"[100]": 8.76, "[010]": 0.0}, "highest_hop": 7, "migration_barrier_eV": {"r²SCAN": 2.2, "PBEsol": 1.84, "RPBE": 1.84}}, "lowest_route_along_[010]": {"hops_in_a_repeat": 17, "repeat_A": {"[100]": 4.38, "[010]": 13.15}, "highest_hop": 8, "migration_barrier_eV": {"r²SCAN": 2.24, "PBEsol": 1.84, "RPBE": 2.0}}}], "result": {"in the perfect crystal": {"migration_barrier_eV": {"r²SCAN": 1.12, "PBEsol": 0.97, "RPBE": 0.93}}, "along [100]": {"migration_barrier_eV": {"r²SCAN": 2.2, "PBEsol": 1.84, "RPBE": 1.84}}, "along [010]": {"migration_barrier_eV": {"r²SCAN": 2.24, "PBEsol": 1.84, "RPBE": 2.0}}, "segregation_energy_eV_negative_if_bound": {"r²SCAN": -3.35, "PBEsol": -2.97, "RPBE": -3.06}, "easiest_top_over_the_lowest_state_in_the_perfect_crystal_eV": {"r²SCAN": -1.15, "PBEsol": -1.13, "RPBE": -1.22}, "easiest_direction_less_the_perfect_crystal_eV": {"r²SCAN": 1.09, "PBEsol": 0.87, "RPBE": 0.91}, "agreement": "The methods agree on the sign. In r²SCAN, PBEsol and RPBE the migration barrier is higher along the interface. They span 0.22 eV, or 20% of the largest.", "with_the_segregation_energy_counted": {"about": "That difference plus the segregation energy is the change in the activation energy of the flux that this defect carries, while it's dilute and in equilibrium with the perfect crystal. A strongly bound one soon fills its sites, and then gains less. Another defect may carry more.", "easiest_direction_less_the_perfect_crystal_eV": {"r²SCAN": -2.26, "PBEsol": -2.1, "RPBE": -2.14}, "agreement": "The methods agree on the sign. In r²SCAN, PBEsol and RPBE that flux has a lower activation energy along the interface. They span 0.16 eV, or 7% of the largest."}, "log10_rates": {"about": "The common logarithm of (kT/h) exp(−E/kT), per second, with that migration barrier as E. The prefactor is assumed, and entropies and correlation are left out, so it may be off by a few powers of ten. It's for a defect that is already there.", "at_100_C": {"easiest direction": {"r²SCAN": -16.8, "PBEsol": -12.0, "RPBE": -12.0, "spread": 4.8}, "perfect crystal": {"r²SCAN": -2.2, "PBEsol": -0.2, "RPBE": 0.3, "spread": 2.5}}, "at_400_C": {"easiest direction": {"r²SCAN": -3.3, "PBEsol": -0.6, "RPBE": -0.6, "spread": 2.7}, "perfect crystal": {"r²SCAN": 4.8, "PBEsol": 5.9, "RPBE": 6.2, "spread": 1.4}}}}, "structures": {"of": "O as an interstitial, at the interface, relaxed in r²SCAN", "cell_A": [[8.7644, 0.0, 0.0], [-4.3822, 13.1466, 0.0], [0.7467, -0.1852, 22.2947]], "interface_at_z_A": 11.15, "symbols": "Co Co Co Co Co Co Si Si Si Si Si Si Si Si Si Si Si Si Co Co Co Co Co Co Ti Ti Ti Ti Ti Ti Ti Ti Ti Ti Ti Ti Ti Ti Ti N N N N N N N N N N N N N N N Co Co Co Co Co Co Si Si Si Si Si Si Si Si Si Si Si Si Co Co Co Co Co Co Co Co Co Co Co Co Si Si Si Si Si Si Si Si Si Si Si Si Co Co Co Co Co Co Co Co Co Co Co Co Si Si Si Si Si Si Si Si Si Si Si Si Co Co Co Co Co Co Co Co Co Co Co Co Si Si Si Si Si Si Si Si Si Si Si Si Co Co Co Co Co Co Co Co Co Co Co Co Si Si Si Si Si Si Si Si Si Si Si Si Co Co Co Co Co Co N N N N N N N N N N N N N N N Ti Ti Ti Ti Ti Ti Ti Ti Ti Ti Ti Ti Ti Ti Ti N N N N N N N N N N N N N N N Ti Ti Ti Ti Ti Ti Ti Ti Ti Ti Ti Ti Ti Ti Ti N N N N N N N N N N N N N N N O", "lowest_form_A": [[2.19, 0.26, 20.64], [2.17, 4.98, 20.78], [2.13, 9.24, 20.64], [6.23, 0.25, 20.74], [6.24, 5.01, 20.77], [-2.13, 9.06, 20.65], [-3.1, 11.27, 20.81], [1.3, 2.8, 20.68], [1.28, 7.08, 20.81], [0.89, 11.25, 20.68], [5.29, 2.73, 20.65], [5.33, 7.13, 20.63], [4.17, 0.26, 21.62], [4.19, 4.74, 21.66], [4.22, 9.08, 21.67], [8.55, 0.3, 20.89], [-0.21, 4.94, 20.76], [-0.11, 9.06, 21.65], [-1.06, 11.27, 21.85], [3.29, 2.58, 21.79], [3.35, 7.0, 21.85], [3.39, 11.31, 21.54], [7.63, 2.66, 21.03], [-0.96, 6.96, 21.7], [0.03, 7.05, 18.05], [7.4, 4.31, 18.06], [-1.31, 9.66, 18.14], [5.98, 6.96, 17.9], [4.49, 4.38, 17.97], [-2.78, 12.29, 18.07], [4.48, 9.56, 18.07], [3.06, 6.92, 18.03], [1.6, 4.38, 18.03], [0.09, 1.75, 17.89], [3.06, 12.15, 18.19], [1.58, 9.6, 18.06], [6.02, 1.68, 18.02], [0.12, 12.3, 17.92], [3.07, 1.72, 18.06], [-1.41, 7.95, 19.09], [5.95, 5.24, 18.94], [-2.85, 10.47, 19.24], [4.56, 7.7, 19.06], [3.01, 5.2, 19.04], [8.91, 0.1, 19.11], [3.03, 10.43, 19.18], [1.57, 7.88, 19.21], [0.08, 5.27, 19.01], [7.46, 2.6, 19.04], [5.96, -0.02, 18.96], [0.19, 10.66, 19.1], [4.57, 2.64, 19.04], [3.08, 0.03, 19.01], [1.53, 2.6, 18.97], [4.82, 10.55, 0.62], [0.28, 1.77, 0.3], [0.41, 6.2, 0.63], [0.46, 10.61, 0.63], [4.83, 1.88, 0.5], [4.82, 6.25, 0.67], [-3.14, 12.88, 0.63], [1.23, 4.11, 0.63], [1.28, 8.5, 0.71], [1.32, 12.82, 0.6], [5.76, 4.08, 0.53], [5.69, 8.43, 0.67], [-1.68, 10.62, 1.57], [2.68, 1.85, 1.48], [2.69, 6.24, 1.55], [2.67, 10.68, 1.46], [7.02, 1.88, 1.27], [-1.69, 6.21, 1.45], [-0.82, 12.79, 1.55], [3.59, 4.0, 1.54], [3.57, 8.42, 1.59], [3.54, 12.79, 1.52], [-0.84, 3.96, 1.53], [-0.82, 8.38, 1.57], [1.34, 0.56, 2.78], [1.35, 4.91, 2.8], [1.36, 9.33, 2.83], [5.74, 0.56, 2.75], [5.75, 4.9, 2.78], [5.74, 9.31, 2.83], [4.86, 11.46, 2.85], [0.47, 2.66, 2.8], [0.49, 7.06, 2.86], [0.5, 11.47, 2.86], [4.89, 2.67, 2.8], [4.89, 7.06, 2.86], [3.5, 0.5, 3.66], [3.51, 4.86, 3.66], [3.49, 9.28, 3.69], [7.86, 0.51, 3.63], [-0.88, 4.87, 3.65], [-0.88, 9.26, 3.7], [-1.75, 11.51, 3.74], [2.62, 2.72, 3.68], [2.63, 7.11, 3.72], [2.63, 11.51, 3.71], [7.01, 2.72, 3.68], [-1.74, 7.11, 3.71], [4.82, 10.6, 5.0], [0.45, 1.82, 4.96], [0.44, 6.2, 4.98], [0.44, 10.6, 4.99], [4.83, 1.81, 4.96], [4.83, 6.19, 4.97], [-3.07, 12.82, 5.02], [1.31, 4.06, 5.0], [1.31, 8.45, 5.03], [1.3, 12.82, 5.04], [5.7, 4.04, 5.0], [5.71, 8.45, 5.04], [-1.66, 10.65, 5.9], [2.7, 1.85, 5.83], [2.69, 6.25, 5.84], [2.68, 10.67, 5.89], [7.06, 1.87, 5.83], [-1.68, 6.26, 5.84], [-0.81, 12.76, 5.92], [3.56, 3.99, 5.86], [3.56, 8.39, 5.89], [3.55, 12.79, 5.87], [-0.83, 4.01, 5.87], [-0.82, 8.41, 5.92], [1.4, 0.54, 7.13], [1.38, 4.94, 7.14], [1.36, 9.33, 7.1], [5.75, 0.54, 7.14], [5.77, 4.89, 7.12], [5.8, 9.32, 7.15], [4.89, 11.48, 7.18], [0.52, 2.71, 7.13], [0.52, 7.12, 7.26], [0.48, 11.43, 7.42], [4.88, 2.64, 7.23], [4.89, 7.07, 7.15], [3.55, 0.5, 8.08], [3.5, 4.82, 7.99], [3.43, 9.2, 8.05], [7.85, 0.49, 8.03], [-0.87, 4.88, 8.04], [-0.79, 9.26, 8.19], [-1.73, 11.48, 8.18], [2.67, 2.71, 8.06], [2.64, 7.1, 8.08], [2.61, 11.58, 8.19], [7.02, 2.77, 8.08], [-1.73, 7.07, 8.03], [4.76, 10.54, 9.17], [0.41, 1.87, 9.15], [0.52, 6.16, 9.3], [-0.05, 10.67, 10.1], [4.86, 1.82, 9.45], [4.82, 6.11, 9.16], [-3.11, 12.9, 9.36], [1.36, 4.06, 9.36], [1.17, 8.02, 10.37], [1.26, 12.88, 10.22], [5.68, 4.03, 9.35], [5.66, 8.4, 9.3], [-2.2, 10.4, 10.42], [2.34, 1.9, 10.36], [2.78, 6.02, 10.22], [2.99, 10.55, 10.4], [7.14, 1.84, 10.2], [6.78, 5.96, 10.4], [-1.08, 12.92, 10.28], [3.6, 3.85, 10.39], [3.76, 8.07, 10.3], [3.66, 12.83, 10.27], [-0.66, 4.07, 10.37], [-1.11, 8.1, 10.27], [7.37, 2.64, 11.79], [1.54, 13.03, 12.01], [6.01, 5.42, 11.97], [4.48, 2.7, 11.88], [3.02, 0.0, 12.07], [4.47, 7.94, 12.02], [3.02, 5.24, 11.83], [1.62, 2.46, 11.93], [8.86, -0.08, 12.01], [3.01, 10.5, 12.12], [1.58, 7.85, 12.04], [0.04, 5.17, 11.95], [0.13, 10.53, 12.04], [-1.36, 7.89, 12.1], [-2.78, 10.5, 12.06], [0.13, 3.48, 12.89], [7.43, 0.84, 12.94], [-1.32, 6.17, 13.12], [5.92, 3.56, 12.97], [4.49, 0.98, 12.9], [5.95, 8.75, 13.08], [4.51, 6.2, 12.98], [3.02, 3.51, 12.98], [1.56, 0.83, 13.09], [4.51, 11.43, 13.06], [3.05, 8.74, 13.09], [1.51, 6.07, 13.02], [1.55, 11.37, 13.16], [0.08, 8.82, 13.01], [-1.3, 11.44, 13.0], [7.42, 4.35, 14.26], [5.95, 1.76, 14.22], [5.94, 7.02, 14.33], [4.49, 4.4, 14.24], [3.05, 1.75, 14.28], [4.49, 9.63, 14.36], [3.01, 6.99, 14.3], [1.56, 4.33, 14.25], [0.09, 1.72, 14.28], [3.04, 12.26, 14.33], [1.56, 9.62, 14.37], [0.13, 6.99, 14.34], [0.11, 12.25, 14.36], [-1.34, 9.64, 14.36], [-2.81, 12.24, 14.35], [0.11, 5.21, 15.54], [7.41, 2.64, 15.44], [-1.33, 7.89, 15.55], [5.95, 5.26, 15.48], [4.5, 2.62, 15.48], [-2.8, 10.49, 15.58], [4.47, 7.87, 15.55], [3.04, 5.25, 15.47], [1.57, 2.62, 15.48], [8.85, -0.05, 15.57], [3.05, 10.49, 15.6], [1.56, 7.87, 15.55], [5.98, 0.03, 15.49], [0.11, 10.49, 15.58], [3.04, -0.0, 15.51], [-1.32, 6.12, 16.71], [5.96, 3.49, 16.68], [5.96, 8.77, 16.77], [4.48, 6.1, 16.71], [3.03, 3.49, 16.7], [4.5, 11.37, 16.82], [3.03, 8.72, 16.81], [1.56, 6.12, 16.74], [0.1, 3.5, 16.69], [7.42, 0.87, 16.7], [1.61, 11.39, 16.76], [0.11, 8.78, 16.8], [4.5, 0.91, 16.71], [-1.36, 11.39, 16.77], [1.59, 0.86, 16.73], [1.6, 9.62, 10.08]], "top_of_the_easiest_route_A": [[2.19, 0.26, 20.64], [2.17, 4.98, 20.78], [2.13, 9.24, 20.64], [6.23, 0.25, 20.74], [6.24, 5.01, 20.77], [-2.13, 9.06, 20.65], [-3.1, 11.27, 20.81], [1.3, 2.8, 20.68], [1.28, 7.08, 20.81], [0.89, 11.25, 20.68], [5.29, 2.73, 20.65], [5.33, 7.13, 20.63], [4.17, 0.26, 21.62], [4.19, 4.74, 21.66], [4.22, 9.08, 21.67], [8.55, 0.3, 20.89], [-0.21, 4.94, 20.76], [-0.11, 9.06, 21.65], [-1.06, 11.27, 21.85], [3.29, 2.58, 21.79], [3.35, 7.0, 21.85], [3.39, 11.31, 21.54], [7.63, 2.66, 21.03], [-0.96, 6.96, 21.7], [0.03, 7.05, 18.05], [7.4, 4.31, 18.06], [-1.31, 9.66, 18.14], [5.98, 6.96, 17.9], [4.49, 4.38, 17.97], [-2.78, 12.29, 18.07], [4.48, 9.56, 18.07], [3.06, 6.92, 18.03], [1.6, 4.38, 18.03], [0.09, 1.75, 17.89], [3.06, 12.15, 18.19], [1.58, 9.6, 18.06], [6.02, 1.68, 18.02], [0.12, 12.3, 17.92], [3.07, 1.72, 18.06], [-1.41, 7.95, 19.09], [5.95, 5.24, 18.94], [-2.85, 10.47, 19.24], [4.56, 7.7, 19.06], [3.01, 5.2, 19.04], [8.91, 0.1, 19.11], [3.03, 10.43, 19.18], [1.57, 7.88, 19.21], [0.08, 5.27, 19.01], [7.46, 2.6, 19.04], [5.96, -0.02, 18.96], [0.19, 10.66, 19.1], [4.57, 2.64, 19.04], [3.08, 0.03, 19.01], [1.53, 2.6, 18.97], [4.82, 10.55, 0.62], [0.28, 1.77, 0.29], [0.41, 6.2, 0.62], [0.46, 10.61, 0.62], [4.83, 1.88, 0.5], [4.82, 6.25, 0.66], [-3.14, 12.88, 0.62], [1.23, 4.11, 0.63], [1.28, 8.5, 0.71], [1.32, 12.82, 0.6], [5.76, 4.08, 0.53], [5.7, 8.43, 0.66], [-1.68, 10.61, 1.56], [2.69, 1.85, 1.47], [2.69, 6.24, 1.55], [2.67, 10.67, 1.45], [7.02, 1.88, 1.26], [-1.69, 6.21, 1.45], [-0.82, 12.79, 1.54], [3.59, 4.0, 1.53], [3.57, 8.41, 1.58], [3.54, 12.78, 1.5], [-0.84, 3.97, 1.52], [-0.82, 8.38, 1.56], [1.34, 0.56, 2.77], [1.35, 4.91, 2.79], [1.36, 9.33, 2.82], [5.74, 0.56, 2.74], [5.75, 4.9, 2.77], [5.74, 9.3, 2.82], [4.87, 11.46, 2.83], [0.47, 2.66, 2.79], [0.49, 7.06, 2.86], [0.5, 11.47, 2.85], [4.9, 2.68, 2.78], [4.89, 7.06, 2.86], [3.51, 0.5, 3.65], [3.51, 4.86, 3.65], [3.5, 9.28, 3.68], [7.87, 0.51, 3.61], [-0.88, 4.87, 3.64], [-0.87, 9.26, 3.69], [-1.74, 11.5, 3.72], [2.62, 2.72, 3.67], [2.63, 7.12, 3.71], [2.64, 11.51, 3.69], [7.01, 2.72, 3.66], [-1.74, 7.11, 3.71], [4.85, 10.59, 4.97], [0.45, 1.81, 4.94], [0.45, 6.2, 4.98], [0.45, 10.6, 4.98], [4.84, 1.81, 4.94], [4.83, 6.19, 4.96], [-3.06, 12.83, 5.0], [1.32, 4.06, 4.99], [1.31, 8.44, 5.04], [1.31, 12.81, 5.01], [5.7, 4.04, 4.99], [5.72, 8.45, 5.04], [-1.65, 10.63, 5.89], [2.72, 1.86, 5.81], [2.69, 6.25, 5.83], [2.69, 10.63, 5.82], [7.07, 1.88, 5.8], [-1.68, 6.26, 5.83], [-0.81, 12.75, 5.9], [3.56, 3.99, 5.85], [3.56, 8.39, 5.87], [3.56, 12.8, 5.85], [-0.83, 4.02, 5.86], [-0.81, 8.41, 5.92], [1.42, 0.56, 7.11], [1.38, 4.93, 7.13], [1.35, 9.33, 7.14], [5.76, 0.54, 7.1], [5.77, 4.9, 7.11], [5.8, 9.31, 7.17], [4.95, 11.48, 7.14], [0.54, 2.72, 7.12], [0.51, 7.11, 7.26], [0.5, 11.44, 7.37], [4.89, 2.64, 7.21], [4.89, 7.07, 7.15], [3.58, 0.47, 8.07], [3.5, 4.82, 7.98], [3.44, 9.18, 8.01], [7.87, 0.56, 7.96], [-0.87, 4.89, 8.03], [-0.78, 9.23, 8.19], [-1.71, 11.44, 8.19], [2.69, 2.71, 8.06], [2.63, 7.08, 8.05], [2.72, 11.55, 7.92], [7.03, 2.79, 8.06], [-1.74, 7.07, 8.04], [4.72, 10.58, 9.18], [0.45, 1.91, 9.15], [0.51, 6.15, 9.31], [0.19, 10.44, 10.12], [4.88, 1.82, 9.4], [4.8, 6.12, 9.16], [-3.04, 12.97, 9.31], [1.36, 4.06, 9.36], [1.16, 8.07, 10.34], [1.16, 12.98, 10.36], [5.67, 4.04, 9.34], [5.63, 8.38, 9.34], [-2.11, 10.4, 10.37], [2.37, 1.9, 10.37], [2.75, 6.02, 10.21], [2.54, 10.04, 10.57], [7.16, 1.91, 10.19], [6.76, 5.98, 10.4], [-1.06, 12.87, 10.26], [3.61, 3.85, 10.4], [3.6, 8.14, 10.2], [3.77, 13.02, 10.29], [-0.66, 4.1, 10.38], [-1.12, 8.09, 10.27], [7.37, 2.66, 11.8], [1.56, 13.06, 12.06], [6.01, 5.42, 11.97], [4.47, 2.69, 11.92], [3.04, 0.01, 12.07], [4.44, 7.92, 12.0], [3.02, 5.25, 11.82], [1.63, 2.47, 11.93], [8.87, -0.06, 12.03], [2.98, 10.47, 12.16], [1.51, 7.84, 12.08], [0.05, 5.17, 11.95], [0.16, 10.52, 12.04], [-1.36, 7.88, 12.1], [-2.78, 10.5, 12.0], [0.14, 3.48, 12.89], [7.44, 0.86, 13.0], [-1.32, 6.17, 13.13], [5.92, 3.56, 12.98], [4.48, 1.0, 12.97], [5.93, 8.74, 13.04], [4.51, 6.2, 12.98], [3.03, 3.52, 12.99], [1.56, 0.82, 13.09], [4.51, 11.41, 13.03], [3.04, 8.7, 13.09], [1.5, 6.08, 13.02], [1.55, 11.39, 13.19], [0.07, 8.82, 13.02], [-1.3, 11.46, 12.98], [7.42, 4.35, 14.27], [5.95, 1.77, 14.25], [5.94, 7.02, 14.32], [4.48, 4.41, 14.24], [3.05, 1.75, 14.3], [4.49, 9.63, 14.35], [3.0, 6.98, 14.31], [1.56, 4.34, 14.26], [0.1, 1.73, 14.29], [3.05, 12.26, 14.34], [1.55, 9.61, 14.4], [0.12, 6.99, 14.35], [0.1, 12.25, 14.36], [-1.35, 9.64, 14.36], [-2.81, 12.23, 14.34], [0.11, 5.2, 15.54], [7.41, 2.64, 15.45], [-1.34, 7.89, 15.54], [5.94, 5.26, 15.49], [4.5, 2.63, 15.49], [-2.81, 10.49, 15.57], [4.47, 7.87, 15.55], [3.04, 5.25, 15.48], [1.57, 2.61, 15.49], [8.86, -0.06, 15.57], [3.04, 10.49, 15.61], [1.56, 7.87, 15.56], [5.98, 0.03, 15.51], [0.09, 10.49, 15.59], [3.03, -0.01, 15.52], [-1.33, 6.12, 16.72], [5.97, 3.49, 16.68], [5.96, 8.77, 16.77], [4.48, 6.1, 16.71], [3.03, 3.49, 16.71], [4.5, 11.36, 16.82], [3.03, 8.72, 16.81], [1.56, 6.12, 16.75], [0.1, 3.5, 16.69], [7.42, 0.86, 16.7], [1.6, 11.38, 16.76], [0.1, 8.78, 16.8], [4.5, 0.91, 16.72], [-1.37, 11.39, 16.77], [1.59, 0.86, 16.74], [2.87, 11.47, 9.82]]}, "notes_on_the_results": {"doubts": ["For O as an interstitial, at the interface: in r²SCAN, the cell without the defect is magnetic, which may be an artefact.", "For O as an interstitial, at the interface: the final single point at its lowest form is magnetic, which lowers it by 0.80 eV in r²SCAN, and it wasn't relaxed in that state.", "For O as an interstitial, at the interface: the final single point at its highest point along [100] is magnetic, which lowers it by 0.69 eV in r²SCAN, and it wasn't relaxed in that state.", "For O as an interstitial, at the interface: the final single point at its highest point along [010] is magnetic, which lowers it by 0.67 eV in r²SCAN, and it wasn't relaxed in that state.", "For O as an interstitial, in the perfect crystal: the final single point at its lowest form is magnetic, which lowers it by 0.09 eV in r²SCAN, and it wasn't relaxed in that state.", "r²SCAN gives CoSi moments here that are probably that functional's error, and which have moved its values at such interfaces by up to about 30%. So the other methods are the better guide."]}, "run_times": ["search for forms and paths on the learned potential PET-MAD (250 atoms): 13,361 s on 16 vCPUs (Intel Xeon).", "r²SCAN relaxations of forms, paths and saddles in the DFT code, 62 runs (250 atoms): 174 to 5,208 s each on 16 vCPUs (AMD EPYC, AMD EPYC 9755, Intel Xeon, Intel Xeon 6975P-C, Intel Xeon Platinum 8259CL, Intel Xeon Platinum 8488C).", "search for forms and paths on the learned potential PET-MAD, 19 runs (129 to 250 atoms): 4 to 6,611 s each on 8 vCPUs (AMD EPYC, Intel Xeon).", "r²SCAN single point, with a search for lower electronic states, in the DFT code, 25 runs (129 to 250 atoms): 60 to 725 s each on one H100.", "PBEsol stresses of the perfect crystal, for its lattice, in the DFT code (8 atoms): 11 s on 16 vCPUs (AMD EPYC).", "PBEsol single point, with a search for lower electronic states, in the DFT code, 7 runs (129 to 250 atoms): 25 to 56 s each on one H100.", "RPBE stresses of the perfect crystal, for its lattice, in the DFT code (8 atoms): 11 s on 16 vCPUs (AMD EPYC).", "RPBE single point, with a search for lower electronic states, in the DFT code, 7 runs (129 to 250 atoms): 28 to 161 s each on one H100.", "r²SCAN relaxations of forms, paths and saddles in the DFT code, 13 runs (129 atoms): 239 to 1,298 s each on 8 vCPUs (AMD EPYC, Intel Xeon).", "r²SCAN single point, with a search for lower electronic states, in the DFT code (128 atoms): 40 s on one H200.", "PBEsol single point, with a search for lower electronic states, in the DFT code (128 atoms): 23 s on one H200.", "RPBE single point, with a search for lower electronic states, in the DFT code (128 atoms): 27 s on one H200."]}